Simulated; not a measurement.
{"formula": "Rb2Li2NpSe4", "space_group": "C2/m", "property": "Bader charges", "method": {"name": "r²SCAN+rVV10, with Bader's analysis of the density", "program": "our DFT code", "known_error": "In our tests on over 100 crystals, our DFT code's and VASP's mean charges of an element differed by 0.01 e in the median, and by about 0.3 e at most, in perchlorates, where our DFT code's match a calculation with all the electrons."}, "notes": ["Sites are numbered by element in the order of the structure's list, and are given only where an element's atoms differ by 0.05 e or more.", "A Bader charge is not an oxidation state: in a salt it's usually smaller, and in an alloy it also counts how the atoms share the space.", "Our own script averages the atoms' charges, and gives any maximum of the density on a bond between two like atoms of a non-metal or metalloid to those atoms.", "The values leave out spin–orbit coupling.", "The remaining notes are on the crystal's structure and ground state.", "A partly filled 5f shell has several states in r²SCAN, and a calculation can end in one that is up to 0.1 eV per atom above the lowest, with another gap and another ranking of the magnetic orders.", "The ground state's moments on neptunium are the spins alone, without the orbital moments that spin–orbit coupling brings. The real moments on neptunium, and their order, may be quite different, or they may vanish.", "r²SCAN puts the filled 5f levels of neptunium too high and the empty ones too low, so the real gap may be much wider than r²SCAN's.", "With spin–orbit coupling a gap in r²SCAN+rVV10 is usually too narrow, so it needn't be nearer the real one than the gap without.", "r²SCAN+rVV10 can choose the wrong magnetic order, or give one to a crystal that really has none."], "structure": {"cell": {"a": 15.427, "b": 4.256, "c": 7.903, "beta": 109.72}, "sites": [["Rb", "4i", 0.1377, 0, 0.5631], ["Li", "4i", 0.318, 0, 0.0125], ["Np", "2a", 0, 0, 0], ["Se", "4i", 0.1931, 0, 0.1663], ["Se", "4i", 0.483, 0, 0.2301]], "relaxed_in": "r²SCAN+rVV10", "starting_structure": "a calculated one from the Alexandria database"}, "values": {"mean_charges_e": {"Rb": 0.8, "Li": 0.87, "Np": 1.91, "Se": -1.31}, "charges_of_unlike_sites_e": {"Se1": -1.4, "Se2": -1.23}, "mean_basin_volumes_Å3": {"Rb": 28.6, "Li": 3.6, "Np": 20.5, "Se": 39.8}}, "ground_state": {"method": "r²SCAN+rVV10", "program": "our DFT code", "energy_above_hull_meV_per_atom": 0, "magnetic_order": "antiferromagnetic"}, "run_times": {"this_property": ["Our DFT code, r²SCAN+rVV10 single point with Bader charges (18 atoms, 100 k-points, spin-polarised): 3.1 min on 16 vCPUs (Intel Xeon)."]}}